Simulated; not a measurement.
{"formula": "YCoGa3Ge", "space_group": "I4mm", "property": "Bader charges", "method": {"name": "r²SCAN, with Bader's analysis of the density", "program": "our DFT code", "known_error": "In our tests on over 100 crystals, our DFT code's and VASP's mean charges of an element differed by 0.01 e in the median, and by about 0.3 e at most, in perchlorates, where our DFT code's match a calculation with all the electrons."}, "notes": ["Sites are numbered by element in the order of the structure's list, and are given only where an element's atoms differ by 0.05 e or more.", "A Bader charge is not an oxidation state: in a salt it's usually smaller, and in an alloy it also counts how the atoms share the space.", "Our own script averages the atoms' charges, and gives any maximum of the density on a bond between two like atoms of a non-metal or metalloid to those atoms.", "Electrons between the atoms, as in an electride, count as an atom's unless the density has a maximum there.", "The remaining notes are on the crystal's structure and ground state.", "r²SCAN puts the magnetic metals Cr, Fe and Co too low in energy beside many of their compounds, so one that has been made can seem unstable, most of all where that element is among its competing phases."], "structure": {"cell": {"a": 4.157, "c": 23.927}, "sites": [["Y", "2a", 0, 0, 0], ["Y", "2a", 0, 0, 0.2946], ["Co", "2a", 0, 0, 0.1424], ["Co", "2a", 0, 0, 0.8631], ["Ga", "4b", 0, 0.5, 0.0903], ["Ga", "4b", 0, 0.5, 0.1964], ["Ga", "4b", 0, 0.5, 0.4026], ["Ge", "2a", 0, 0, 0.4999], ["Ge", "2a", 0, 0, 0.7701]], "relaxed_in": "r²SCAN", "starting_structure": "a calculated one, made by putting other elements into a structure from the Materials Project or the Crystallography Open Database and relaxing it with the learned potential PET-OMat"}, "values": {"mean_charges_e": {"Y": 1.62, "Co": -0.68, "Ga": 0.0, "Ge": -0.94}, "charges_of_unlike_sites_e": {"Y1": 1.55, "Y2": 1.69, "Co1": -0.59, "Co2": -0.76, "Ga1": -0.01, "Ga2": 0.07, "Ga3": -0.06, "Ge1": -0.97, "Ge2": -0.92}, "mean_basin_volumes_Å3": {"Y": 15.2, "Co": 14.8, "Ga": 16.9, "Ge": 22.6}}, "ground_state": {"method": "r²SCAN", "program": "our DFT code", "energy_above_hull_meV_per_atom": 15, "magnetic_order": "none"}, "run_times": {"this_property": ["Our DFT code, r²SCAN single point with Bader charges (12 atoms, 576 k-points): 64 s on 4 vCPUs (AMD EPYC)."]}}